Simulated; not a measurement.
{"formula": "La2TiRh4P3", "space_group": "P-4m2", "property": "relaxed structure and formation energy", "method": {"name": "r²SCAN", "program": "dft", "known_error": "On compounds other than oxides and halides in our tests, it missed measured formation enthalpies by 0.06 eV per atom and volumes by 1.6% on average. Its competing phases and elements may have used any of our builds. Put on one zero, their energies agreed within 0.13 meV per atom in nine of ten, but about one magnetic run in fifty ended in another state."}, "notes": ["A learned potential took the relaxation's first steps, and DFT finished it. No distortion of lower symmetry was looked for, except any that an order of spins or orbitals brings, so the crystal may be unstable against one.", "The hull is built from a list of measured and predicted phases of these elements, in the same method. Most of those were relaxed by a learned potential and then loosely by DFT, which in a few left the potential's cell as it was.", "In our tests the cohesive energies of 22 transition metals missed by 0.4 eV per atom on average, and a compound carries its elements' errors in proportion.", "The states at the Fermi level are averaged over about 0.1 eV.", "A label such as Rh1 counts that element's sites, in the structure's order.", "Our list of phases has no other structure of this formula, so none was compared."], "structure": {"cell": {"a": 4.078, "c": 10.382}, "sites": [["La", "2g", 0, 0.5, 0.2575], ["Ti", "1a", 0, 0, 0], ["Rh", "1c", 0.5, 0.5, 0.5], ["Rh", "1d", 0, 0, 0.5], ["Rh", "2g", 0, 0.5, 0.8644], ["P", "1b", 0.5, 0.5, 0], ["P", "2g", 0, 0.5, 0.6323]], "relaxed_in": "r²SCAN", "before_relaxation": {"source": "a calculated one from the Alexandria database", "space_group": "P-4m2", "cell": {"a": 4.089, "c": 10.443}, "sites": [["La", "2g", 0, 0.5, 0.2582], ["Ti", "1a", 0, 0, 0], ["Rh", "1c", 0.5, 0.5, 0.5], ["Rh", "1d", 0, 0, 0.5], ["Rh", "2g", 0, 0.5, 0.8638], ["P", "1b", 0.5, 0.5, 0], ["P", "2g", 0, 0.5, 0.633]]}}, "values": {"formation_energy_eV_per_atom": -1.181, "energy_above_hull_meV_per_atom": 84, "cohesive_energy_eV_per_atom": 5.63, "band_gap_eV": 0.0, "states_at_fermi_level_per_eV_per_atom": 0.61, "unenhanced_sommerfeld_coefficient_mJ_per_K2_per_mol_of_atoms": 1.44, "density_g_per_cm3": 7.99, "volume_Å3_per_atom": 17.26, "magnetic_order": "none", "dimensions_of_bonding": 3, "is_polar": false, "nearest_neighbours_Å": {"Rh–P": 2.41, "Ti–Rh": 2.48, "La–P": 3.1}, "neighbours": {"La": "6 P (4 at 3.10 and 2 at 3.36 Å), 8 Rh (4 at 3.15 and 4 at 3.24 Å) and 2 Ti at 3.36 Å [LaP₆ trigonal prism; 1 more P at 3.89 Å]", "Ti": "4 Rh at 2.48 Å, 4 P at 2.88 Å and 4 La at 3.36 Å", "Rh1 and Rh2": "4 P at 2.46 Å, 4 Rh at 2.88 Å and 4 La at 3.24 Å [RhP₄ tetrahedron]", "Rh3": "3 P (1 at 2.41 and 2 at 2.48 Å), 2 Ti at 2.48 Å and 4 La at 3.15 Å", "P1": "4 Rh at 2.48 Å, 4 Ti at 2.88 Å and 4 La at 3.36 Å [distorted PRh₄Ti₄La₄ cuboctahedron]", "P2": "5 Rh (1 at 2.41 and 4 at 2.46 Å) and 4 La at 3.10 Å"}, "lowest_mixture_of_other_formulas": [{"formula": "LaRhP", "space_group": "I4_1md", "share_of_atoms": 0.443, "formation_energy_eV_per_atom": -1.399, "structure_is_from": "the Materials Project"}, {"formula": "La7Rh17P12", "space_group": "C2/m", "share_of_atoms": 0.27, "formation_energy_eV_per_atom": -1.214, "structure_is_by_analogy": true}, {"formula": "TiRhP", "space_group": "Pnma", "share_of_atoms": 0.188, "formation_energy_eV_per_atom": -1.25, "structure_is_by_analogy": true}, {"formula": "Ti3Rh5", "space_group": "Pbam", "share_of_atoms": 0.1, "formation_energy_eV_per_atom": -0.838, "structure_is_from": "the Materials Project"}], "energy_above_that_mixture_meV_per_atom": 84}, "notes_on_the_results": {"notes": ["Through its 6 P, La shares faces with 2 La, edges with 2 La, 2 Ti and 9 Rh, and corners with 8 La (La–P–La 129 to 137°), 4 Ti and 10 Rh. Through its 4 P, Ti shares edges with 4 La, 4 Ti and 4 Rh, and corners with 8 La, 4 Ti (Ti–P–Ti 180°) and 8 Rh. Through their 4 P, Rh1 and Rh2 each share edges with 4 La and 4 Rh, and corners with 8 La and 8 Rh (Rh–P–Rh 112 to 124°). Through its 3 P, Rh3 shares edges with 5 La and 2 Ti, and corners with 2 La, 4 Ti and 10 Rh (Rh–P–Rh 109 to 124°).", "The formation energy is relative to double hcp La, ω-Ti (lower in r²SCAN than its usual form), fcc Rh and black P (measured enthalpies usually start from red P or else from white P, which lies higher).", "No lower state came from starting with parallel or opposed spins. The first, coarse run had moments, which died in the relaxation."]}, "run_times": {"relaxation_and_ground_state": ["The learned potential PET-MAD, first guess at the structure, which DFT may not use (10 atoms): 11 s on 4 vCPUs (AMD EPYC).", "r²SCAN single point, 10 runs: from 17 s (10 atoms, 196 k-points, light settings) to 1.8 min (20 atoms, 98 k-points, spin-polarised, light settings) on 4 vCPUs (Intel Xeon), summing to 9.0 min.", "r²SCAN single point (20 atoms, 128 k-points, spin-polarised, light settings): 2.2 min on 16 vCPUs (Intel Xeon).", "r²SCAN relaxation, 2 runs (10 atoms, 256 k-points, spin-polarised, 5 steps): 31 to 32 s each on 16 vCPUs (Intel Xeon).", "r²SCAN single point with band energies (10 atoms, 256 k-points, bands at 126 k-points): 18 s on 16 vCPUs (Intel Xeon).", "Together these used 93 vCPU-minutes."]}}